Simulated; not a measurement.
{"formula": "AuCl", "space_group": "I4_1/amd", "property": "doping limits", "method": {"name": "r²SCAN+rVV10 supercells of the charged native defects, at one k-point, corrected for their size, and set against HSE06's band edges", "program": "VASP 6.6.1, with our DFT code for the band edges and the permittivity, and pydefect 0.10.1 for the correction", "known_error": "Where two crystals' limits differed by 0.75 eV or more, the one with the lower value had reached the higher measured carrier density in 26 of 26 p-type pairs, mostly against three oxides, and 36 of 47 n-type ones, and in wide gaps the limits can be too hopeful by 0.7 eV or more."}, "notes": ["The limits are from vacancies of Au and Cl; interstitial Au and Cl; the antisites Cl on Au and Au on Cl. Net charges are in brackets, with any spin. With its electrons paired, each is taken at its usual charges, or, if it has none, at growing charges of both signs, up to one that is too great for it, and beyond 4 only as far as its ions' full charges lead. Unpaired electrons are tried where one of those states has a level for them. A listed state needn't be the defect's stable one anywhere in the gap, and at a high charge may include carriers that the host traps beside it. The supercell has 48 atoms, and its images lie 10.9 Å apart. There, at one mean-value k-point, away from Γ, VASP relaxed 33 defect structures with PBEsol, and then, with r²SCAN+rVV10, each defect's best at each charge that it held. A relaxation stops, often at its first step in the second functional, once it is predicted to gain under 4 meV more in the first or 8 meV in the second, and that gain is counted. One that runs out of steps may have up to 50 meV left. The size correction (after Kumagai and Oba) uses a static permittivity of 5.6 to 5.7 by axis.", "A limit is the Fermi level at which the first of these native defects costs nothing, and says nothing of whether a dopant dissolves or is shallow. The growth may be as rich in Cl as the element is at 0 K, and isn't limited by the hot gas.", "The remaining notes are on the crystal's structure and ground state.", "In our tests on compounds of Rh, Ir, Pd, Pt or Au with oxygen or a halogen, the gap in r²SCAN+rVV10 was typically 30 to 50% narrower than HSE06's, which may itself be too wide.", "With spin–orbit coupling a gap in r²SCAN+rVV10 is usually too narrow, so it needn't be nearer the real one than the gap without."], "structure": {"origin_choice": 2, "cell": {"a": 6.723, "c": 8.588}, "sites": [["Au", "8c", 0, 0, 0], ["Cl", "8e", 0, 0.25, 0.1844]], "relaxed_in": "r²SCAN+rVV10", "starting_structure": "a calculated one from the Materials Project"}, "values": {"host_band_gap_eV": 2.15, "p_type_limit_above_valence_band_eV": null, "n_type_limit_below_conduction_band_eV": 1.27, "growth_for_these_limits": "the only one that competing phases leave"}, "ground_state": {"method": "r²SCAN+rVV10", "program": "our DFT code", "energy_above_hull_meV_per_atom": 9, "magnetic_order": "none"}, "notes_on_the_results": {"notes": ["Aligned by the mean electrostatic potential, HSE06's valence-band top lies 0.41 eV below r²SCAN+rVV10's, and its conduction-band bottom 0.01 eV below r²SCAN+rVV10's, whose gap is 1.75 eV with the supercell's settings. These values leave out spin–orbit coupling, which narrows the ground state's gap by 0.36 eV. The chemical potentials are bounded by the crystal's competing phases, calculated in our DFT code with r²SCAN+rVV10 at 0 K. Any lower form of its own formula is ignored. These energies put the crystal 9 meV per atom above its competing phases of other formulas, which is within the functional's error, so it is taken as level with them, which narrows the chemical potentials' range or fixes them.", "p-type limit: not settled, since the whole cell rearranged around one form of interstitial Cl (+) and interstitial Au (3+), which might pin first. The structures that did settle put it at −1.66 eV or more, counted from the valence-band top into the gap. Only with the Fermi level at that value would interstitial Au (+) cost nothing. This is with chemical potentials, counted from the elements at 0 K, of 0.00 eV for Au and −0.63 eV for Cl, in equilibrium with elemental Au and solid AuCl₂ from the Materials Project.", "In that growth, with the Fermi level at the valence-band top, the formation energies, in the order in which the donors would pin it, are 1.66 eV for interstitial Au (+), 1.70 eV for the Cl vacancy (+) and 2.24 eV for interstitial Cl (+). Interstitial Au (+) has 4 Au at 2.58 to 2.62 Å and 2 Cl at 2.86 to 3.08 Å, and 4 Au atoms have moved 0.7 to 0.8 Å off their sites.", "n-type limit: 1.27 eV, counted from the conduction-band bottom into the gap. With the Fermi level there, the Au vacancy (−) costs nothing. This is in the same growth.", "In that growth, with the Fermi level at the conduction-band bottom, the formation energies, in the order in which the acceptors would pin it, are −1.27 eV for the Au vacancy (−), −0.39 eV for Cl on Au (2−), 0.02 eV for Cl on Au (−, spin 1/2), 0.68 eV for the Cl vacancy (−) and 1.08 eV for interstitial Cl (−). For a lower form of interstitial Cl (−), interstitial Cl (2−), a lower form of Cl on Au (2−), Cl on Au (4−), Au on Cl (2−) and Au on Cl (4−) there is only a rough estimate from PBEsol, by which each would pin the Fermi level later. Around the Au vacancy (−), its 2 nearest Cl (at first 2.31 Å away) move about 0.45 Å inwards.", "Cl on Au (2+), Cl on Au (+), Au on Cl (2+) and Au on Cl (+) are left out, since each doesn't hold that charge here, and takes electrons from the valence band or from distant atoms. Whether a defect holds a charge was tested only in PBEsol or r²SCAN, so a state that is left out might be held with the Fermi level between r²SCAN's band edge and HSE06's. A hole or an electron in a wide orbital that is made of a band's own states is taken to move with that band's edge from r²SCAN to HSE06. The formation energies above include that change, which is 0.82 eV for interstitial Cl (+)."]}, "run_times": {"this_property": ["Our DFT code, r²SCAN single point, 2 runs (8 atoms): 6 s (75 k-points) and 8 s (192 k-points) on 4 vCPUs (AMD EPYC).", "Our DFT code, r²SCAN single point with band energies, 2 runs (8 atoms, 75 k-points): 6 s (bands at 3 k-points) and 9 s (bands at 59 k-points) on 4 vCPUs (AMD EPYC).", "Our DFT code, HSE06 single point with band energies (8 atoms, 75 k-points, bands at 1 k-point): 33 s on 16 vCPUs (AMD EPYC).", "Our DFT code, r²SCAN single point with band energies (8 atoms, 5×5×5 k-mesh, bands at 4 k-points): 6 s on 4 vCPUs (AMD EPYC).", "Our DFT code, r²SCAN DFPT Γ-point phonons, permittivity and Born charges with their ground state (8 atoms, 72 k-points, 6×6×6 k-mesh for the density and further k-points of its own for the field's response): 42 s on 16 vCPUs (AMD EPYC).", "pydefect, finite-size charge corrections, 41 runs: 2 to 3 s each on 4 vCPUs (AMD EPYC), summing to 91 s.", "Its runs, timed or not, include those on the perfect crystal, and any on an element, but not those behind its hull of competing phases."]}}